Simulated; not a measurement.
{"formula": "KTl2PaI8", "space_group": "P2/m", "property": "electric field gradients and quadrupole couplings", "method": {"name": "r²SCAN+rVV10", "program": "dft", "known_error": "In our tests on 74 crystals, 83 quadrupole couplings of various elements lay typically 10% from the measured ones, and within 25% four times in five, though small ones can be far off."}, "notes": ["The gradients are for atoms at rest. Vzz is the tensor's principal value of largest size. A coupling is the size of eQVzz/h, for the isotope's tabulated quadrupole moment Q (Stone, IAEA, INDC(NDS)-0833, 2021). A site's number counts its element's sites in the structure's order. The gradients are calculated with harder PAW data than usual, which can change the gradients at elements other than Pa by about a tenth.", "Spin–orbit coupling is left out, which can move the gradients at and beside Tl, Pa and I. In our tests it moved some heavy elements' by next to nothing, and Bi's in Bi₂Se₃ by over half.", "The remaining notes are on the crystal's structure and ground state.", "Few compounds of Pa have been made, so a missing competing phase is likelier than usual.", "Where empty 5f levels set the gap, that in r²SCAN+rVV10 can be far narrower than a hybrid functional's, and we haven't tested it against measurement.", "With spin–orbit coupling a gap in r²SCAN+rVV10 is usually too narrow, so it needn't be nearer the real one than the gap without."], "caution": "Some of these results are doubtful; see the notes after them.", "structure": {"cell": {"a": 7.096, "b": 9.681, "c": 8.321, "beta": 91.75}, "sites": [["K", "1a", 0, 0, 0], ["Tl", "2l", 0.5, 0.2406, 0.5], ["Pa", "1b", 0, 0.5, 0], ["I", "2m", 0.2682, 0, 0.6717], ["I", "2n", 0.2003, 0.5, 0.6973], ["I", "4o", 0.2602, 0.2867, 0.1297]], "relaxed_in": "r²SCAN+rVV10", "starting_structure": "a calculated one from the Alexandria database"}, "values": {"sites": {"K": {"Vzz_1e21_V_per_m2": -1.45, "asymmetry": 0.59, "isotope": "39K", "quadrupole_coupling_size_MHz": 2.11, "highest_NQR_line_MHz": 1.12}, "Tl": {"Vzz_1e21_V_per_m2": 16.8, "asymmetry": 0.34}, "Pa": {"Vzz_1e21_V_per_m2": -4.1, "asymmetry": 0.83, "Vzz_axis": "towards a neighbouring I"}, "I1": {"Vzz_1e21_V_per_m2": -15.0, "asymmetry": 0.05, "isotope": "127I", "quadrupole_coupling_size_MHz": 250, "highest_NQR_line_MHz": 75.0}, "I2": {"Vzz_1e21_V_per_m2": 15.3, "asymmetry": 0.23, "isotope": "127I", "quadrupole_coupling_size_MHz": 255, "highest_NQR_line_MHz": 75.8}, "I3": {"Vzz_1e21_V_per_m2": 15.5, "asymmetry": 0.42, "isotope": "127I", "quadrupole_coupling_size_MHz": 257, "highest_NQR_line_MHz": 74.7}}}, "ground_state": {"method": "r²SCAN+rVV10", "program": "dft", "energy_above_hull_meV_per_atom": 58, "magnetic_order": "none"}, "notes_on_the_results": {"notes": ["Where the asymmetry is near 1, Vzz's sign and axis say little."]}, "run_times": {"this_property": ["r²SCAN+rVV10 single point with electric field gradients (12 atoms, 72 k-points, 800 eV cutoff): 2.2 min on 16 vCPUs (Intel Xeon)."]}}